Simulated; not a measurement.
{"formula": "Fe(SeO3)2", "space_group": "P2_1/c", "property": "orbital make-up of the electronic states", "method": {"name": "r²SCAN+U (U = 2.5 eV on Fe), with Löwdin's projections of the states", "program": "our DFT code", "known_error": "In our tests on eleven compounds of Cr to Ni, VASP's U, which acts on other orbitals than our DFT code's, gave the d states 1 to 9 points more of the valence edge, in one made the lowest empty state another band's, and moved the d states' centre up by up to 0.4 eV and the anion's p down by up to 0.6 in the five where those were compared, while another choice of orbitals often changes a share by 10 to 60% of itself."}, "notes": ["Our DFT code projects the states on free atoms' orbitals, made orthogonal by Löwdin's method, and our own script averages over energy, so counts and shares are approximate.", "A shell's centre is the mean energy of the middle 80% of its filled states, over all its element's atoms, and its marks are the means around their 10% and 90% points. Its count includes its share of the bonds, so a formally empty shell has one too.", "What a shell has below the lowest energy that is counted, as in the 2s bands of N, O and F, is left out, so its count can be short.", "Energies are from the valence-band top, and states are counted down to −12 eV. A shell may have gaps between its marks, so its centre is a mean and needn't be a level. Weight in a distant band can pull a mark far out, and the centre too.", "The U lowers the filled states of the shell that it acts on and raises the empty ones, so these figures depend on its size.", "The shares of the highest filled and the lowest empty state are means over any states that are degenerate with them. Those within 0.3 eV can differ, since a flatter band nearby can outweigh that state.", "The rest of the states lies in shells that aren't named, such as most elements' outer s, or in no orbital, as between the atoms. Most metals' empty p shells aren't projected on, so their neighbours' counts and shares take in part of that weight.", "These states are calculated without spin–orbit coupling, which would split Se 4p.", "The remaining notes are on the crystal's structure and ground state.", "In our tests on oxides, the gap in r²SCAN with a U missed measured ones by 0.5 eV on average, and was about as often too wide as too narrow.", "r²SCAN+U can choose the wrong magnetic order, or give one to a crystal that really has none."], "caution": "The crystal's structure or ground state is in some doubt; see the notes after the results.", "structure": {"cell": {"a": 5.129, "b": 6.736, "c": 9.28, "beta": 123.83}, "sites": [["Fe", "2a", 0, 0, 0], ["Se", "4e", 0.3167, 0.1722, 0.8079], ["O", "4e", 0.2083, 0.0903, 0.249], ["O", "4e", 0.2821, 0.7156, 0.5789], ["O", "4e", 0.2879, 0.1639, 0.9853]], "relaxed_in": "r²SCAN+U (U = 2.5 eV on Fe)", "starting_structure": "a guess, made by putting other elements into another crystal's structure, and relaxing or resizing it with learned potentials"}, "values": {"filled_shells": {"Fe 3d": {"electrons_per_atom": 5.6, "centre_eV": -6.04, "lower_mark_eV": -7.5, "upper_mark_eV": -2.4}, "Se 4p": {"electrons_per_atom": 2.0, "centre_eV": -5.01, "lower_mark_eV": -7.0, "upper_mark_eV": -1.4}, "O 2p": {"electrons_per_atom": 4.9, "centre_eV": -3.05, "lower_mark_eV": -6.9, "upper_mark_eV": -0.9}}, "shares_within_0.3_eV_of_the_valence_band_top_percent": {"O 2p": 81, "Fe 3d": 15, "Se 4p": 1, "the rest": 4}, "shares_within_0.3_eV_of_the_conduction_band_bottom_percent": {"O 2p": 73, "Fe 3d": 22, "Se 4p": 1, "the rest": 4}, "shares_of_the_highest_filled_state_percent": {"O 2p": 80, "Fe 3d": 18, "the rest": 3}, "shares_of_the_lowest_empty_state_percent": {"O 2p": 74, "Fe 3d": 21, "Se 4p": 1, "the rest": 4}, "other_spins_edge_below_the_valence_band_top_eV": 0.47, "other_spins_edge_above_the_conduction_band_bottom_eV": 1.53, "top_and_bottom_have_opposite_spins": false}, "ground_state": {"method": "r²SCAN+U", "program": "our DFT code", "energy_above_hull_meV_per_atom": 85, "magnetic_order": "ferromagnetic"}, "notes_on_the_results": {"notes": ["The remaining notes are on the crystal's structure and ground state.", "The gap depends on the magnetic order: on the k-points of the final runs in r²SCAN+U, an order with opposed spins at +3.5 meV per Fe has a gap about 0.4 eV wider than the given order's.", "The electrons with a U may settle in several states, and this is the lowest that a search found in this cell."]}, "run_times": {"this_property": ["Our DFT code, r²SCAN+U single point with density of states (18 atoms, 120 k-points, 792-point k-mesh for the density of states, spin-polarised): 78 s on 16 vCPUs (AMD EPYC)."]}}